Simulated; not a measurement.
{"material": "amorphous SiO₂/largely crystalline HfO₂ with an oxide layer of 75% Tl and 25% Sc", "family": "dipole layers between amorphous silica and largely crystalline hafnia", "design": {"dopant": "Sc", "codopant": "Tl", "share": 75}, "added_cations_1e14_per_cm2": {"Sc": 1.81, "Tl": 5.44}, "method": "Learned potentials made this structure. NEP89 quenched the two films, and PET-MAD relaxed them, and then, with every mass set to 25 u, melted the middle of the stack at 5000 K, held it at 3200 K for 4.5 ps, cooled it to 1400 K in 9 ps and then to 100 K, and relaxed it. r²SCAN at 500 eV (PAW, Γ point, dipole correction) then relaxed it for up to 12 steps, towards 0.12 eV/Å. Atoms tagged 0 stayed where the potentials put them, and those tagged 2 moved as one body. The undoped stacks' and crystalline oxides' values were calculated beforehand in the DFT code, with the same PAW files. A threshold shift is the vacuum step of a blank, which is the same stack with a layer of HfO₂, less this stack's.", "check_against_measurements": "This method missed its check: for six elements, differences between mean shifts were 0.32 V off, where 0.25 was allowed and predicting no change gives 0.44. That supports a large change's direction, and not its size. The other quantities are unchecked. Measured with Sc alone, in other stacks: −0.05 V for a whole film of its oxide, with fixed charge taken out (Adachi et al., ECS Transactions 11(4), 157, 2007). No measured shift was compared for Tl.", "limits": "There is no silicon channel, gate metal or fixed charge, and the layer was put at the interface by hand. The potentials have no explicit long-range electrostatics. PET-MAD's energies favour large dipoles more than r²SCAN's do, so it probably exaggerates differences between layers. The slab's free faces can set its gap. The melt's height is fixed by an assumed volume for each oxide, which the added thickness mostly repeats.", "note": "This is one small glass. Its step scatters from glass to glass by 0.6 to 1.2 V, depending on the layer, so only the mean of many is a prediction. A state's shares are as the DFT code divides it among the atoms, and another division would give other shares.", "zero_of_the_shifts": "The blank only adds HfO₂ to HfO₂, which should shift nothing, yet its vacuum step lies 0.26 ± 0.05 V from that of the stack with no layer, for an unknown cause. So the zero of these shifts is unsure by about that much, and those from the blank were mostly more negative than the measured ones.", "threshold_shift_of_all_cells_V": {"mean": -1.043, "standard_error": 0.072, "cells": 125, "mean_from_the_stack_with_no_layer": -0.776}, "r2SCAN": {"vacuum_step_hafnia_less_silica_eV": -1.79, "slab_gap_eV": 3.329, "highest_filled_state_shares": {"O": 0.71, "Si": 0.04, "Hf": 0.0, "Tl": 0.25, "Sc": 0.0}, "lowest_empty_state_shares": {"O": 0.33, "Si": 0.01, "Hf": 0.07, "Tl": 0.58, "Sc": 0.01}, "threshold_shift_V": -0.068, "largest_force_left_eV_per_angstrom": 0.048, "dopants": {"Sc": {"effective_coordination_number": 4.94, "oxygen_bond_angstrom": 2.038, "share_of_its_oxygens_on_Si": 0.64, "share_of_its_oxygens_on_Hf": 0.45}, "Tl": {"effective_coordination_number": 3.02, "oxygen_bond_angstrom": 2.61, "share_of_its_oxygens_on_Si": 0.53, "share_of_its_oxygens_on_Hf": 0.67}}, "Si_O_Si_bridges": 42, "oxygens_on_one_Si": 12, "O_O_bonds": 0}, "structure_from_the_learned_potentials": {"cell_angstrom": [10.5, 10.5, 29.0], "elements": "O O Si O Si O O O O O Si Si O O O O O O O Si O O Si O O O O O Si O O O O Si O Si O Si O O Si O O O Si O O O Si O Si Si Si Si Si O O O O O O O O O Si Si Si Si O Si O Si Hf O O O Hf Hf O O O O O O Hf Hf O O O O O O O O O O O O O O O Hf Hf O O Hf Hf O O Hf Hf O O O Hf O O Hf Hf Hf O Hf O O O O O Hf O O Hf Hf O Hf O O O O Hf Hf O O Hf Hf Tl O Sc Tl O Tl O Tl Tl O Sc O O Tl", "tags": "00010011011110000011101100110101000001010110010010111111110011111000000011221221212122212111122122222211211112222122112211212112221121111212111211111111111111", "positions_angstrom": [[3.497, 2.172, 6.338], [4.709, 10.22, 8.665], [0.591, 2.062, 8.7], [7.493, 2.598, 9.284], [2.102, 1.363, 6.348], [1.678, 7.81, 5.24], [0.89, 2.118, 10.321], [3.194, 0.927, 10.347], [9.574, 1.588, 8.356], [8.539, 0.624, 10.674], [6.956, 4.007, 9.779], [9.421, 5.231, 11.454], [5.683, 3.903, 10.754], [1.025, 2.388, 5.682], [9.637, 4.157, 6.431], [4.038, 8.484, 5.892], [7.383, 0.137, 8.307], [5.687, 0.768, 6.498], [4.548, 7.685, 11.074], [4.25, 4.521, 11.087], [10.258, 6.042, 10.312], [10.448, 8.305, 8.973], [4.693, 0.99, 9.688], [8.093, 4.699, 10.685], [1.365, 6.654, 7.621], [8.922, 6.267, 8.051], [8.134, 7.593, 10.262], [2.296, 7.79, 9.896], [2.509, 8.99, 5.998], [8.896, 6.444, 12.481], [2.26, 10.498, 5.473], [1.946, 1.735, 12.67], [4.19, 7.248, 8.269], [8.236, 1.189, 9.175], [9.948, 6.637, 5.705], [6.011, 10.142, 7.639], [7.526, 5.428, 6.011], [3.745, 7.091, 9.799], [5.747, 3.474, 6.413], [4.021, 7.588, 13.774], [4.978, 2.168, 6.952], [10.158, 4.093, 12.258], [3.146, 3.395, 11.208], [4.911, 2.234, 8.595], [9.001, 5.64, 6.56], [6.452, 7.088, 12.585], [5.216, 6.1, 6.373], [1.629, 1.094, 7.896], [2.343, 2.016, 11.144], [0.963, 3.523, 8.06], [4.819, 6.976, 12.535], [9.423, 7.078, 9.358], [8.164, 1.855, 14.749], [2.999, 0.305, 16.437], [7.845, 7.556, 11.882], [3.7, 5.493, 9.939], [4.406, 5.389, 12.458], [1.495, 6.59, 16.138], [6.573, 4.87, 8.466], [2.074, 9.091, 7.551], [7.734, 0.987, 13.345], [5.747, 0.924, 10.859], [10.091, 0.225, 12.655], [9.723, 2.315, 14.532], [8.562, 0.089, 12.209], [6.244, 4.941, 6.858], [4.938, 7.596, 6.9], [1.471, 7.997, 8.546], [6.199, 8.6, 7.173], [1.042, 6.544, 6.022], [1.518, 5.007, 5.738], [0.704, 3.779, 6.457], [9.965, 8.961, 19.627], [6.537, 2.34, 18.022], [6.475, 6.527, 21.945], [9.975, 4.004, 21.755], [4.833, 6.407, 18.29], [8.225, 5.412, 22.237], [8.221, 9.291, 23.691], [8.228, 10.402, 20.03], [6.475, 4.003, 21.753], [4.771, 5.158, 20.082], [2.975, 6.526, 21.946], [4.388, 1.095, 16.359], [4.724, 5.413, 22.237], [1.223, 0.164, 22.223], [8.228, 6.852, 23.757], [2.973, 5.18, 18.13], [9.974, 1.284, 21.937], [9.879, 7.585, 18.048], [8.278, 5.129, 20.099], [2.936, 0.022, 18.116], [4.733, 7.858, 19.791], [4.722, 9.292, 23.695], [4.725, 6.851, 23.76], [1.167, 5.179, 20.06], [6.472, 9.255, 21.741], [4.723, 4.038, 23.706], [9.975, 6.529, 21.935], [4.722, 1.596, 23.751], [9.975, 9.258, 21.739], [6.475, 8.002, 23.327], [3.195, 7.474, 15.676], [4.751, 10.372, 20.061], [2.975, 9.253, 21.741], [1.199, 6.46, 18.18], [9.98, 3.766, 19.572], [9.922, 10.287, 18.08], [6.556, 5.095, 18.131], [1.223, 5.412, 22.236], [9.975, 8.0, 23.322], [1.225, 4.038, 23.708], [1.224, 1.596, 23.754], [1.637, 1.2, 16.393], [2.975, 8.001, 23.328], [2.974, 1.279, 21.935], [9.963, 5.099, 18.047], [6.451, 3.703, 19.572], [9.974, 2.745, 23.335], [6.474, 2.745, 23.333], [1.409, 2.68, 19.478], [0.965, 1.061, 18.356], [8.223, 4.038, 23.709], [4.517, 2.689, 19.476], [2.973, 4.002, 21.752], [6.609, 7.596, 18.064], [7.207, 3.148, 14.827], [4.723, 0.163, 22.221], [1.22, 6.851, 23.757], [6.474, 1.279, 21.939], [8.188, 1.16, 18.26], [2.983, 3.976, 19.7], [8.224, 1.596, 23.755], [3.044, 9.013, 19.598], [1.187, 10.404, 20.061], [8.242, 2.632, 19.804], [9.918, 2.348, 17.98], [1.223, 9.291, 23.693], [8.247, 6.413, 18.54], [8.224, 0.166, 22.222], [4.738, 6.436, 16.276], [8.243, 7.833, 19.991], [6.505, 8.988, 19.644], [2.974, 2.745, 23.331], [10.367, 9.741, 15.111], [8.106, 0.886, 16.064], [0.052, 2.182, 12.713], [0.924, 3.715, 15.815], [2.881, 9.47, 15.585], [4.992, 0.443, 12.948], [8.028, 9.071, 12.413], [4.89, 3.546, 15.431], [8.204, 5.275, 15.003], [3.102, 7.777, 17.86], [4.989, 1.08, 18.349], [6.546, 10.262, 18.077], [1.294, 7.897, 19.679], [6.556, 9.274, 15.731]]}, "structure_after_r2SCAN": {"cell_angstrom": [10.5, 10.5, 29.0], "elements": "O O Si O Si O O O O O Si Si O O O O O O O Si O O Si O O O O O Si O O O O Si O Si O Si O O Si O O O Si O O O Si O Si Si Si Si Si O O O O O O O O O Si Si Si Si O Si O Si Hf O O O Hf Hf O O O O O O Hf Hf O O O O O O O O O O O O O O O Hf Hf O O Hf Hf O O Hf Hf O O O Hf O O Hf Hf Hf O Hf O O O O O Hf O O Hf Hf O Hf O O O O Hf Hf O O Hf Hf Tl O Sc Tl O Tl O Tl Tl O Sc O O Tl", "tags": "00010011011110000011101100110101000001010110010010111111110011111000000011221221212122212111122122222211211112222122112211212112221121111212111211111111111111", "positions_angstrom": [[3.497, 2.172, 6.338], [4.709, 10.22, 8.665], [0.591, 2.062, 8.7], [7.514, 2.607, 9.315], [2.102, 1.363, 6.348], [1.678, 7.81, 5.24], [0.927, 2.105, 10.311], [3.238, 0.914, 10.369], [9.574, 1.588, 8.356], [8.594, 0.611, 10.653], [6.974, 4.024, 9.784], [9.472, 5.235, 11.417], [5.688, 3.923, 10.744], [1.025, 2.388, 5.682], [9.637, 4.157, 6.431], [4.038, 8.484, 5.892], [7.383, 0.137, 8.307], [5.687, 0.768, 6.498], [4.646, 7.649, 10.971], [4.246, 4.521, 11.066], [10.297, 6.026, 10.261], [10.448, 8.305, 8.973], [4.722, 0.989, 9.681], [8.104, 4.729, 10.691], [1.365, 6.654, 7.621], [8.922, 6.267, 8.051], [8.167, 7.592, 10.24], [2.301, 7.79, 9.898], [2.509, 8.99, 5.998], [9.001, 6.462, 12.454], [2.26, 10.498, 5.473], [1.928, 1.702, 12.658], [4.19, 7.248, 8.269], [8.236, 1.189, 9.175], [9.948, 6.637, 5.705], [6.011, 10.142, 7.639], [7.526, 5.428, 6.011], [3.734, 7.067, 9.775], [5.747, 3.474, 6.413], [4.158, 7.702, 13.613], [4.978, 2.168, 6.952], [10.232, 4.085, 12.171], [3.18, 3.369, 11.252], [4.911, 2.234, 8.595], [9.001, 5.64, 6.56], [6.536, 6.982, 12.51], [5.216, 6.1, 6.373], [1.629, 1.094, 7.896], [2.375, 1.996, 11.153], [0.963, 3.523, 8.06], [4.913, 6.967, 12.431], [9.446, 7.07, 9.34], [8.273, 1.902, 14.627], [3.341, 0.414, 16.21], [7.912, 7.532, 11.853], [3.639, 5.47, 9.93], [4.408, 5.408, 12.427], [1.818, 6.639, 15.957], [6.573, 4.87, 8.466], [2.074, 9.091, 7.551], [7.805, 1.02, 13.255], [5.805, 0.918, 10.821], [10.132, 0.133, 12.611], [9.801, 2.394, 14.364], [8.601, 0.046, 12.176], [6.244, 4.941, 6.858], [4.938, 7.596, 6.9], [1.471, 7.997, 8.546], [6.199, 8.6, 7.173], [1.042, 6.544, 6.022], [1.518, 5.007, 5.738], [0.704, 3.779, 6.457], [10.341, 9.042, 19.391], [6.903, 2.402, 17.834], [6.856, 6.592, 21.708], [10.356, 4.069, 21.518], [5.203, 6.47, 18.059], [8.606, 5.477, 22.0], [8.602, 9.356, 23.454], [8.607, 10.465, 19.804], [6.856, 4.068, 21.517], [5.144, 5.229, 19.847], [3.356, 6.591, 21.71], [4.749, 1.174, 16.111], [5.106, 5.478, 22.0], [1.604, 0.229, 21.986], [8.609, 6.917, 23.52], [3.346, 5.25, 17.902], [10.355, 1.348, 21.7], [10.248, 7.66, 17.833], [8.648, 5.199, 19.867], [3.3, 0.112, 17.88], [5.1, 7.925, 19.563], [5.103, 9.357, 23.458], [5.106, 6.916, 23.524], [1.544, 5.256, 19.832], [6.853, 9.32, 21.505], [5.104, 4.103, 23.47], [10.356, 6.594, 21.698], [5.104, 1.661, 23.515], [10.356, 9.323, 21.503], [6.857, 8.066, 23.091], [3.485, 7.559, 15.532], [5.113, 10.446, 19.832], [3.356, 9.318, 21.504], [1.546, 6.515, 17.991], [10.344, 3.827, 19.342], [10.302, 10.36, 17.841], [6.928, 5.16, 17.897], [1.605, 5.477, 21.999], [10.356, 8.065, 23.086], [1.606, 4.103, 23.471], [1.605, 1.66, 23.517], [2.004, 1.344, 16.174], [3.356, 8.066, 23.091], [3.355, 1.344, 21.699], [10.332, 5.168, 17.827], [6.821, 3.772, 19.343], [10.356, 2.81, 23.098], [6.855, 2.81, 23.097], [1.774, 2.764, 19.238], [1.325, 1.155, 18.114], [8.604, 4.103, 23.473], [4.879, 2.763, 19.239], [3.354, 4.067, 21.515], [6.978, 7.662, 17.834], [7.274, 3.163, 14.73], [5.104, 0.228, 21.985], [1.601, 6.916, 23.521], [6.855, 1.344, 21.702], [8.547, 1.221, 18.054], [3.354, 4.04, 19.466], [8.605, 1.661, 23.519], [3.412, 9.102, 19.367], [1.565, 10.485, 19.821], [8.61, 2.704, 19.597], [10.263, 2.42, 17.762], [1.604, 9.356, 23.457], [8.62, 6.491, 18.322], [8.605, 0.231, 21.985], [5.064, 6.494, 16.042], [8.613, 7.904, 19.765], [6.864, 9.044, 19.422], [3.355, 2.81, 23.095], [10.73, 9.731, 14.932], [8.339, 0.919, 15.92], [0.03, 2.135, 12.543], [1.087, 3.858, 15.446], [3.176, 9.563, 15.394], [5.03, 0.284, 12.88], [8.007, 9.054, 12.394], [4.922, 3.616, 15.083], [8.133, 5.311, 15.016], [3.478, 7.868, 17.654], [5.347, 1.152, 18.115], [6.888, 10.32, 17.876], [1.667, 7.977, 19.457], [6.856, 9.302, 15.571]]}, "run_times": ["melt and quench of 2 cells with the learned potential PET-MAD, 64 runs (158 atoms): 2,250 to 5,019 s each on 4 vCPUs (AMD EPYC, Intel Xeon).", "r²SCAN relaxation, 125 runs (158 atoms): 89 to 966 s each on 16 vCPUs (AMD EPYC, Intel Xeon).", "HSE06 single point, 4 runs (158 atoms): 521 to 695 s each on 16 vCPUs (AMD EPYC, Intel Xeon)."]}